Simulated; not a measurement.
{"formula": "Bi3Ru3O11", "space_group": "Pn-3", "property": "relaxed structure and formation energy", "method": {"name": "r²SCAN", "program": "dft", "known_error": "On oxides and halides in our tests, it missed measured formation enthalpies by 0.07 eV per atom and volumes by 1% on average. Its competing phases and elements may have used any of our builds. Put on one zero, their energies agreed within 0.13 meV per atom in nine of ten, but about one magnetic run in fifty ended in another state."}, "notes": ["A learned potential took the relaxation's first steps, and DFT finished it. No distortion of lower symmetry was looked for, except any that an order of spins or orbitals brings, so the crystal may be unstable against one.", "The values with spin–orbit coupling rest on a further run, with no atom moved and the spins started along c. All the others leave it out. In our tests on four compounds of Pb, formation energies lay 0.12 eV per atom below measured enthalpies on average without the coupling, and 0.03 below with it.", "The hull is built from a list of measured and predicted phases of these elements, in the same method. Most of those were relaxed by a learned potential and then loosely by DFT, which in a few left the potential's cell as it was.", "In our tests the cohesive energies of 22 transition metals missed by 0.4 eV per atom on average, and a compound carries its elements' errors in proportion.", "Without spin–orbit coupling, which lowers free atoms of Tl, Pb, Bi and Po, the cohesive energy is too high.", "The states at the Fermi level are averaged over about 0.1 eV.", "A label such as Bi1 counts that element's sites, in the structure's order.", "The formation energy is relative to rhombohedral Bi, hcp Ru and O₂ molecules.", "Our list of phases has no other structure of this formula, so none was compared.", "Without a U, r²SCAN can turn an insulating oxide or halide with moments into a metal.", "The magnetic orders were compared without spin–orbit coupling, which is strong on Ru, and can change which is lowest.", "r²SCAN can give a metal moments that are too large, or that the real one lacks, and can choose the wrong order."], "caution": "Some of these results are doubtful; see the notes after them.", "values": {"formation_energy_eV_per_atom": -1.236, "energy_above_hull_meV_per_atom": 0, "cohesive_energy_eV_per_atom": 4.59, "band_gap_eV": 0.0, "states_at_fermi_level_per_eV_per_atom": 0.21, "unenhanced_sommerfeld_coefficient_mJ_per_K2_per_mol_of_atoms": 0.5, "density_g_per_cm3": 9.1, "volume_Å3_per_atom": 11.87, "magnetic_order": "ferrimagnetic", "kind_of_order_is_decided_in_this_method": false, "net_moment_μB_per_formula_unit": 0.64, "formation_energy_with_spin_orbit_eV_per_atom": -1.153, "band_gap_with_spin_orbit_eV": 0.0, "states_at_fermi_level_with_spin_orbit_per_eV_per_atom": 0.22, "dimensions_of_bonding": 3, "is_polar": false, "nearest_neighbours_Å": {"Ru–O": 1.96, "Bi–O": 2.24}, "neighbours": {"Bi1": "8 O (2 at 2.38 and 6 at 2.48 Å) [BiO₈ cube]", "Bi2": "9 O (3 at 2.24, 3 at 2.61 and 3 at 2.79 Å)", "Ru": "6 O (2 at 1.96, 2 at 1.97 and 2 at 1.99 Å) and 1 Ru at 2.55 Å [RuO₆ octahedron, angles 85 to 99°]", "O1": "4 Bi (3 at 2.24 and 1 at 2.38 Å)", "O2": "2 Ru at 1.96 Å (81° apart) and 2 Bi at 2.61 Å", "O3": "2 Ru at 1.97 and 1.99 Å (131° apart) and 2 Bi at 2.48 and 2.79 Å"}, "shortest_distances_of_other_pairs_Å": {"Bi–Ru": 3.46, "Bi–Bi": 3.52}, "lowest_mixture_of_other_formulas": [{"formula": "Bi7Ru3O18", "space_group": "Cm", "share_of_atoms": 0.549, "formation_energy_eV_per_atom": -1.242, "structure_is_by_analogy": true}, {"formula": "RuO2", "space_group": "P4_2/mnm", "share_of_atoms": 0.353, "formation_energy_eV_per_atom": -1.193, "structure_is_from": "the Materials Project"}, {"formula": "Bi2O3", "space_group": "P2_1/c", "share_of_atoms": 0.098, "formation_energy_eV_per_atom": -1.284, "structure_is_from": "the Materials Project"}], "energy_above_that_mixture_meV_per_atom": -7}, "measured": ["Measured at an unlisted temperature: a = 9.302 Å (Bulletin de la Societe Chimique de France, page 25, 1975; COD 1004040). The relaxed volume is 0.3% larger. In the measured cell, the relaxed fractional coordinates put every atom within 0.11 Å of its measured place.", "Measured: density 8.8 g/cm³ (Bi3GaSb2O11 type, directly measured, not X-ray density).", "Measured: volume 11.84 Å³/atom (diffraction)."], "structure": {"origin_choice": 2, "cell": {"a": 9.312}, "sites": [["Bi", "4b", 0, 0, 0], ["Bi", "8e", 0.3837, 0.3837, 0.3837], ["Ru", "12g", 0.113, 0.75, 0.25], ["O", "8e", 0.1475, 0.1475, 0.1475], ["O", "12f", 0.59, 0.25, 0.25], ["O", "24h", 0.0364, 0.1002, 0.7561]], "relaxed_in": "r²SCAN", "before_relaxation": {"source": "a measured one from the Crystallography Open Database", "space_group": "Pn-3", "origin_choice": 2, "cell": {"a": 9.302}, "sites": [["Bi", "4b", 0, 0, 0], ["Bi", "8e", 0.3838, 0.3838, 0.3838], ["Ru", "12g", 0.1103, 0.75, 0.25], ["O", "8e", 0.152, 0.152, 0.152], ["O", "12f", 0.59, 0.25, 0.25], ["O", "24h", 0.047, 0.099, 0.753]]}}, "notes_on_the_results": {"notes": ["One compound that might be among its lowest competing phases, Bi₁₅Ru₁₆O₅₅ (from the Materials Project, space group Cm, with 172 atoms in its primitive cell), went uncalculated, so the energy above the hull may be too low.", "Through its 8 O, Bi1 shares edges with 6 Bi and 6 Ru. Through its 9 O, Bi2 shares faces with 3 Bi, edges with 3 Bi and 3 Ru, and corners with 6 Ru. Through its 6 O, Ru shares edges with 4 Bi and 1 Ru, and corners with 4 Bi and 4 Ru (Ru–O–Ru 131°).", "The relaxed crystal is itself among the listed phases, one from the Materials Project, and the Materials Project or the COD lists a sample in its space group.", "The magnetic order is undecided, since the lowest states are too close to rank with confidence.", "In its magnetic order, a distortion shifts atoms by up to 0.03 Å, which is averaged out in the structure that is given. Before that averaging, half of Ru has 6 O at 1.95 to 1.99 Å and half has 6 O at 1.95 to 2.01 Å."]}, "run_times": {"relaxation_and_ground_state": ["The learned potential PET-MAD, first guess at the structure, which DFT may not use (68 atoms): 15 s on 4 vCPUs (Intel Xeon).", "r²SCAN single point, 15 runs: from 14 s (68 atoms, 32 k-points, light settings) to 6.9 min (68 atoms, 108 k-points, spin-polarised) on 16 vCPUs, summing to 25 min.", "r²SCAN relaxation, 5 runs (68 atoms, spin-polarised): from 74 s (54 k-points, 6 steps) to 27 min (54 k-points, 19 steps) on 16 vCPUs (AMD EPYC), summing to 45 min.", "r²SCAN single point, 6 runs (68 atoms, spin-polarised): from 78 s to 7.5 min (both of those: 32 k-points, light settings) on 16 vCPUs (AMD EPYC), summing to 25 min.", "r²SCAN single point, 7 runs (68 atoms, 32 k-points, spin-polarised, light settings): 8.9 to 18 min each on 32 vCPUs (AMD EPYC), summing to 84 min.", "r²SCAN single point, with its SCF unconverged, 7 runs (68 atoms, 32 k-points, spin-polarised, light settings): 8.6 to 20 min each on 16 vCPUs, summing to 81 min.", "r²SCAN relaxation (68 atoms, 54 k-points, spin-polarised, 13 steps): 37 min on 16 vCPUs (AMD EPYC).", "r²SCAN single point with band energies, 2 runs (68 atoms, 108 k-points, spin-polarised): 2.0 min (bands at 32 k-points) and 2.8 min (bands at 46 k-points) on 16 vCPUs (AMD EPYC).", "r²SCAN single point with density of states (68 atoms, 32 k-points, 256-point k-mesh for the density of states, spin-polarised): 1.8 min on 16 vCPUs (Intel Xeon).", "r²SCAN+SOC single point with density of states (68 atoms, 32 k-points, 256-point k-mesh for the density of states): 2.8 h on 16 vCPUs (AMD EPYC).", "Together these used 147 vCPU-hours."]}}